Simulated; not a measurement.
{"formula": "YCoSi", "space_group": "I4/mmm", "property": "magnetic ground state among collinear orders", "method": {"name": "r²SCAN", "program": "dft", "known_error": "On metals of V to Ni other than oxides and halides in our tests, it told rightly whether a magnet has a net moment or is an antiferromagnet in 82 of 96, made strong magnets' net moments 14% too large on average, and gave moments to 13 of 22 that have no magnetic order. Its competing phases and elements may have used any of our builds. Put on one zero, their energies agreed within 0.13 meV per atom in nine of ten, but about one magnetic run in fifty ended in another state."}, "notes": ["The moments are spins alone, and a site's is that within a sphere whose radius is about 0.4 of its atom's shortest bond.", "r²SCAN puts the magnetic metals Cr, Fe and Co too low in energy beside many of their compounds, so one that has been made can seem unstable, most of all where that element is among its competing phases.", "Plain r²SCAN's moments in the antiferromagnetic metals that we tested were about right where the measured ones are large, but 1 to 2 μB too high where those are about 2 μB or less. Plain r²SCAN also gives moments, small or large, to many metals that have no magnetic order."], "caution": "Some of these results are doubtful; see the notes after them.", "structure": {"cell": {"a": 4.041, "c": 13.101}, "sites": [["Y", "4e", 0, 0, 0.1509], ["Co", "4c", 0, 0.5, 0], ["Si", "4e", 0, 0, 0.4029]], "relaxed_in": "r²SCAN", "starting_structure": "a calculated one from the Alexandria database"}, "values": {"magnetic_order": "antiferromagnetic", "kind_of_order_is_decided_in_this_method": false, "net_moment_μB_per_formula_unit": 0.0, "site_moments_μB": {"Y": [0.07, -0.07], "Co": [0.9, -0.9]}, "list_of_orders": [{"order": "the ground state's order (spins opposed in none of the Co–Co pairs at 2.85 Å and half at 6.56 Å)", "energy_meV_per_magnetic_atom": -1.9}, {"order": "spins opposed in none of the Co–Co pairs at 2.85 Å and all at 6.56 Å", "energy_meV_per_magnetic_atom": -1.6}, {"order": "parallel spins", "energy_meV_per_magnetic_atom": 0}, {"order": "spins opposed in 1/4 of the Co–Co pairs at 2.85 Å and all at 6.56 Å", "energy_meV_per_magnetic_atom": 45}, {"order": "spins opposed in all of the Co–Co pairs at 2.85 Å and all at 6.56 Å", "energy_meV_per_magnetic_atom": 115}]}, "ground_state": {"method": "r²SCAN", "program": "dft", "energy_above_hull_meV_per_atom": 43}, "notes_on_the_results": {"notes": ["By their coarse meshes of k-points, the list's energies can be several meV off.", "The crystal lies 43 meV per atom above another structure of this formula, one built by analogy with a form of TbCoSi, in space group P4/nmm.", "The magnetic order is undecided, since the lowest states are too close to rank with confidence. One of them has a net moment of 0.6 μB per formula unit, and the values are for another. Spins are parallel out to 6.39 Å, and opposed in half of the Co–Co pairs at 6.55 Å and in half at 7.15 Å. The spins form (001) layers 6.6 Å apart, two up and two down.", "This is the lowest state found from 11 collinear starts. The list's distances and energies, per Co, are from rougher runs with fewer k-points, on the structure relaxed from parallel spins. With the two compared states relaxed and with the full k-points, this state lies 1.3 meV per Co below parallel spins. The list leaves out further states, from +70 up."]}}